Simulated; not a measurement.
{"formula": "Cs3Y3HfS8", "space_group": "R-3m", "property": "Bader charges", "method": {"name": "r²SCAN+rVV10, with Bader's analysis of the density", "program": "our DFT code", "known_error": "In our tests on over 100 crystals, our DFT code's and VASP's mean charges of an element differed by 0.01 e in the median, and by about 0.3 e at most, in perchlorates, where our DFT code's match a calculation with all the electrons."}, "notes": ["Sites are numbered by element in the order of the structure's list, and are given only where an element's atoms differ by 0.05 e or more.", "A Bader charge is not an oxidation state: in a salt it's usually smaller, and in an alloy it also counts how the atoms share the space.", "Our own script averages the atoms' charges, and gives any maximum of the density on a bond between two like atoms of a non-metal or metalloid to those atoms.", "The values leave out spin–orbit coupling.", "The remaining notes are on the crystal's structure and ground state.", "The gap in r²SCAN+rVV10 is typically 20 to 30% too narrow, by our tests."], "structure": {"cell": {"a": 7.907, "c": 24.449}, "sites": [["Cs", "9d", 0.5, 0, 0.5], ["Y", "9e", 0.5, 0, 0], ["Hf", "3a", 0, 0, 0], ["S", "6c", 0, 0, 0.2727], ["S", "18h", 0.1571, 0.8429, 0.0586]], "relaxed_in": "r²SCAN+rVV10", "starting_structure": "a calculated one from the Alexandria database"}, "values": {"mean_charges_e": {"Cs": 0.81, "Y": 2.03, "Hf": 2.29, "S": -1.35}, "charges_of_unlike_sites_e": {"S1": -1.4, "S2": -1.34}, "mean_basin_volumes_Å3": {"Cs": 35.6, "Y": 14.5, "Hf": 12.6, "S": 32.5}}, "ground_state": {"method": "r²SCAN+rVV10", "program": "our DFT code", "energy_above_hull_meV_per_atom": 5, "magnetic_order": "none"}, "notes_on_the_results": {"notes": ["The basins leave out 4% of the cell, where the density is under 0.001 electrons per bohr³."]}, "run_times": {"this_property": ["Our DFT code, r²SCAN+rVV10 single point with Bader charges (15 atoms, 108 k-points): 56 s on 4 vCPUs (Intel Xeon)."]}}